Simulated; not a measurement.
{"series": "on several surfaces: GaEt₃ dissociates at its bond to Et", "what_changes": "the surface", "about": "These values are gathered from the members' own records, and the series may have further members that aren't given here. A pair of members is compared in the methods that have both. The methods disagree on it if two put it in opposite orders, each by more than any stated margin, and it's otherwise too close to tell if one is within that margin. Signs are counted likewise. A percentage is null where the mean size is within the margin. Agreement between methods doesn't show that they're right.", "quantities": [{"quantity": "the barrier from the lowest earlier minimum on the surface to the saddle, in eV", "methods_and_checks": [{"for": ["bare TiN(100)"], "about": "Plane-wave PAW DFT on slabs in the DFT code, with no zero-point terms. A learned potential proposed the structures, r²SCAN+rVV10 converged them, and any other method is a single point on those. This sort of step missed our check against measurements. Against 10 barriers from the gas to the dissociation of H₂, CH₄ and NH₃ on elemental metals, derived from experiments, r²SCAN+rVV10 was off by 0.34 eV on average (55% of their mean size), and too low in 9. Of 24 differences over 0.3 eV between those cases, r²SCAN+rVV10 had the right sign in 24, and was off by 0.26 eV (35%) on average. Most of the references are for a rigid face, where ours relaxes. That of H₂ on Ru is on the way in from the gas, where ours is a later saddle. No precursor was checked. RPBE has no dispersion term, so can put a state that dispersion binds, as it does a large adsorbed molecule, far too high. The methods' agreement is therefore also counted without it."}, {"for": ["bare monoclinic HfO₂(-111)"], "about": "Plane-wave PAW DFT on slabs in the DFT code, with no zero-point terms. A learned potential proposed the structures, r²SCAN+rVV10 converged them, and any other method is a single point on those. This sort of step missed our check against measurements. Against 2 measured activation energies of water's and methanol's sticking on Si(001), with zero-point terms added, r²SCAN+rVV10 was off by 0.45 eV on average (123% of their mean size), and too low in each. On the same structures the error was 0.27 eV (74%) in HSE06-D3(BJ), 0.33 eV (92%) in rev-vdW-DF2, 0.15 eV (40%) in RPBE. An apparent activation energy of sticking is only a rough measure of the saddle's energy from the gas. No precursor was checked. RPBE has no dispersion term, so can put a state that dispersion binds, as it does a large adsorbed molecule, far too high. The methods' agreement is therefore also counted without it."}], "members": [{"member": "bare TiN(100)", "note": "Its own record lists a doubt. The program warned of one of its states in RPBE.", "r²SCAN+rVV10": 0.79, "rev-vdW-DF2": 0.76, "RPBE": 0.77}, {"member": "bare monoclinic HfO₂(-111)", "note": "Its own record lists a doubt.", "r²SCAN+rVV10": 0.5, "HSE06-D3(BJ)": 0.5, "rev-vdW-DF2": 0.46, "RPBE": 0.4, "ωB97M-V": 0.52}], "agreement": {"margin": 0.03, "all methods but RPBE": {"on_each_member's_sign": {"agree": 2, "disagree": 0}, "on_each_pair's_order": {"agree": 1, "disagree": 0}}, "all methods": {"on_each_member's_sign": {"agree": 2, "disagree": 0}, "on_each_pair's_order": {"agree": 1, "disagree": 0}}, "rev-vdW-DF2 against r²SCAN+rVV10": {"on_each_member's_sign": {"agree": 2, "disagree": 0}, "on_each_pair's_order": {"agree": 1, "disagree": 0}, "mean_difference": -0.035, "mean_absolute_difference_as_percent_of_the_mean_size": 5.4, "mean_absolute_difference_in_changes_between_members_as_percent_of_their_mean_size": 3.4}, "RPBE against r²SCAN+rVV10": {"on_each_member's_sign": {"agree": 2, "disagree": 0}, "on_each_pair's_order": {"agree": 1, "disagree": 0}, "mean_difference": -0.06, "mean_absolute_difference_as_percent_of_the_mean_size": 9.3, "mean_absolute_difference_in_changes_between_members_as_percent_of_their_mean_size": 27.6}}}, {"quantity": "the largest rise on the whole way from the reactants to the products, any desorption included, in eV", "methods_and_checks": [{"for": ["bare TiN(100)"], "about": "Plane-wave PAW DFT on slabs in the DFT code, with no zero-point terms. A learned potential proposed the structures, r²SCAN+rVV10 converged them, and any other method is a single point on those. This sort of step missed our check against measurements. Against 10 barriers from the gas to the dissociation of H₂, CH₄ and NH₃ on elemental metals, derived from experiments, r²SCAN+rVV10 was off by 0.34 eV on average (55% of their mean size), and too low in 9. Of 24 differences over 0.3 eV between those cases, r²SCAN+rVV10 had the right sign in 24, and was off by 0.26 eV (35%) on average. Most of the references are for a rigid face, where ours relaxes. That of H₂ on Ru is on the way in from the gas, where ours is a later saddle. No precursor was checked. RPBE has no dispersion term, so can put a state that dispersion binds, as it does a large adsorbed molecule, far too high. The methods' agreement is therefore also counted without it."}, {"for": ["bare monoclinic HfO₂(-111)"], "about": "Plane-wave PAW DFT on slabs in the DFT code, with no zero-point terms. A learned potential proposed the structures, r²SCAN+rVV10 converged them, and any other method is a single point on those. This sort of step missed our check against measurements. Against 2 measured activation energies of water's and methanol's sticking on Si(001), with zero-point terms added, r²SCAN+rVV10 was off by 0.45 eV on average (123% of their mean size), and too low in each. On the same structures the error was 0.27 eV (74%) in HSE06-D3(BJ), 0.33 eV (92%) in rev-vdW-DF2, 0.15 eV (40%) in RPBE. An apparent activation energy of sticking is only a rough measure of the saddle's energy from the gas. No precursor was checked. RPBE has no dispersion term, so can put a state that dispersion binds, as it does a large adsorbed molecule, far too high. The methods' agreement is therefore also counted without it."}], "members": [{"member": "bare TiN(100)", "note": "Its own record lists a doubt. The program warned of one of its states in RPBE.", "r²SCAN+rVV10": 0.79, "rev-vdW-DF2": 0.76, "RPBE": 1.22}, {"member": "bare monoclinic HfO₂(-111)", "note": "Its own record lists a doubt.", "r²SCAN+rVV10": 0.5, "HSE06-D3(BJ)": 0.5, "rev-vdW-DF2": 0.46, "RPBE": 0.63, "ωB97M-V": 0.52}], "agreement": {"margin": 0.03, "all methods but RPBE": {"on_each_member's_sign": {"agree": 2, "disagree": 0}, "on_each_pair's_order": {"agree": 1, "disagree": 0}}, "all methods": {"on_each_member's_sign": {"agree": 2, "disagree": 0}, "on_each_pair's_order": {"agree": 1, "disagree": 0}}, "rev-vdW-DF2 against r²SCAN+rVV10": {"on_each_member's_sign": {"agree": 2, "disagree": 0}, "on_each_pair's_order": {"agree": 1, "disagree": 0}, "mean_difference": -0.035, "mean_absolute_difference_as_percent_of_the_mean_size": 5.4, "mean_absolute_difference_in_changes_between_members_as_percent_of_their_mean_size": 3.4}, "RPBE against r²SCAN+rVV10": {"on_each_member's_sign": {"agree": 2, "disagree": 0}, "on_each_pair's_order": {"agree": 1, "disagree": 0}, "mean_difference": 0.28, "mean_absolute_difference_as_percent_of_the_mean_size": 43.4, "mean_absolute_difference_in_changes_between_members_as_percent_of_their_mean_size": 103.4}}}, {"quantity": "the saddle's energy from the gas, in eV", "methods_and_checks": [{"for": ["bare TiN(100)"], "about": "Plane-wave PAW DFT on slabs in the DFT code, with no zero-point terms. A learned potential proposed the structures, r²SCAN+rVV10 converged them, and any other method is a single point on those. This sort of step missed our check against measurements. Against 10 barriers from the gas to the dissociation of H₂, CH₄ and NH₃ on elemental metals, derived from experiments, r²SCAN+rVV10 was off by 0.34 eV on average (55% of their mean size), and too low in 9. Of 24 differences over 0.3 eV between those cases, r²SCAN+rVV10 had the right sign in 24, and was off by 0.26 eV (35%) on average. Most of the references are for a rigid face, where ours relaxes. That of H₂ on Ru is on the way in from the gas, where ours is a later saddle. No precursor was checked. RPBE has no dispersion term, so can put a state that dispersion binds, as it does a large adsorbed molecule, far too high. The methods' agreement is therefore also counted without it."}, {"for": ["bare monoclinic HfO₂(-111)"], "about": "Plane-wave PAW DFT on slabs in the DFT code, with no zero-point terms. A learned potential proposed the structures, r²SCAN+rVV10 converged them, and any other method is a single point on those. This sort of step missed our check against measurements. Against 2 measured activation energies of water's and methanol's sticking on Si(001), with zero-point terms added, r²SCAN+rVV10 was off by 0.45 eV on average (123% of their mean size), and too low in each. On the same structures the error was 0.27 eV (74%) in HSE06-D3(BJ), 0.33 eV (92%) in rev-vdW-DF2, 0.15 eV (40%) in RPBE. An apparent activation energy of sticking is only a rough measure of the saddle's energy from the gas. No precursor was checked. RPBE has no dispersion term, so can put a state that dispersion binds, as it does a large adsorbed molecule, far too high. The methods' agreement is therefore also counted without it."}], "members": [{"member": "bare TiN(100)", "note": "Its own record lists a doubt. The program warned of one of its states in RPBE.", "rev-vdW-DF2": -0.57, "RPBE": 1.22}, {"member": "bare monoclinic HfO₂(-111)", "note": "Its own record lists a doubt.", "r²SCAN+rVV10": -1.38, "HSE06-D3(BJ)": -1.52, "rev-vdW-DF2": -0.99, "RPBE": 0.63, "ωB97M-V": -1.43}]}, {"quantity": "the adsorption energy, in eV", "methods_and_checks": [{"for": ["bare TiN(100)"], "about": "Plane-wave PAW DFT on slabs in the DFT code, with no zero-point terms. A learned potential proposed the structures, r²SCAN+rVV10 converged them, and any other method is a single point on those. This sort of step missed our check against measurements. Against 10 barriers from the gas to the dissociation of H₂, CH₄ and NH₃ on elemental metals, derived from experiments, r²SCAN+rVV10 was off by 0.34 eV on average (55% of their mean size), and too low in 9. Of 24 differences over 0.3 eV between those cases, r²SCAN+rVV10 had the right sign in 24, and was off by 0.26 eV (35%) on average. Most of the references are for a rigid face, where ours relaxes. That of H₂ on Ru is on the way in from the gas, where ours is a later saddle. No precursor was checked. RPBE has no dispersion term, so can put a state that dispersion binds, as it does a large adsorbed molecule, far too high. The methods' agreement is therefore also counted without it."}, {"for": ["bare monoclinic HfO₂(-111)"], "about": "Plane-wave PAW DFT on slabs in the DFT code, with no zero-point terms. A learned potential proposed the structures, r²SCAN+rVV10 converged them, and any other method is a single point on those. This sort of step missed our check against measurements. Against 2 measured activation energies of water's and methanol's sticking on Si(001), with zero-point terms added, r²SCAN+rVV10 was off by 0.45 eV on average (123% of their mean size), and too low in each. On the same structures the error was 0.27 eV (74%) in HSE06-D3(BJ), 0.33 eV (92%) in rev-vdW-DF2, 0.15 eV (40%) in RPBE. An apparent activation energy of sticking is only a rough measure of the saddle's energy from the gas. No precursor was checked. RPBE has no dispersion term, so can put a state that dispersion binds, as it does a large adsorbed molecule, far too high. The methods' agreement is therefore also counted without it."}], "members": [{"member": "bare TiN(100)", "note": "Its own record lists a doubt. The program warned of one of its states in RPBE.", "r²SCAN+rVV10": -1.71, "rev-vdW-DF2": -1.33, "RPBE": 0.45}, {"member": "bare monoclinic HfO₂(-111)", "note": "Its own record lists a doubt.", "r²SCAN+rVV10": -1.89, "HSE06-D3(BJ)": -2.02, "rev-vdW-DF2": -1.45, "RPBE": 0.23, "ωB97M-V": -1.95}], "agreement": {"margin": 0.03, "all methods but RPBE": {"on_each_member's_sign": {"agree": 2, "disagree": 0}, "on_each_pair's_order": {"agree": 1, "disagree": 0}}, "all methods": {"on_each_member's_sign": {"agree": 0, "disagree": 2}, "on_each_pair's_order": {"agree": 1, "disagree": 0}}, "rev-vdW-DF2 against r²SCAN+rVV10": {"on_each_member's_sign": {"agree": 2, "disagree": 0}, "on_each_pair's_order": {"agree": 1, "disagree": 0}, "mean_difference": 0.41, "mean_absolute_difference_as_percent_of_the_mean_size": 22.8, "mean_absolute_difference_in_changes_between_members_as_percent_of_their_mean_size": 33.3}, "RPBE against r²SCAN+rVV10": {"on_each_member's_sign": {"agree": 0, "disagree": 2}, "on_each_pair's_order": {"agree": 1, "disagree": 0}, "mean_difference": 2.14, "mean_absolute_difference_as_percent_of_the_mean_size": 118.9, "mean_absolute_difference_in_changes_between_members_as_percent_of_their_mean_size": 22.2}}}, {"quantity": "the reaction energy, in eV", "methods_and_checks": [{"for": ["bare TiN(100)"], "about": "Plane-wave PAW DFT on slabs in the DFT code, with no zero-point terms. A learned potential proposed the structures, r²SCAN+rVV10 converged them, and any other method is a single point on those. This sort of step missed our check against measurements. Against 10 barriers from the gas to the dissociation of H₂, CH₄ and NH₃ on elemental metals, derived from experiments, r²SCAN+rVV10 was off by 0.34 eV on average (55% of their mean size), and too low in 9. Of 24 differences over 0.3 eV between those cases, r²SCAN+rVV10 had the right sign in 24, and was off by 0.26 eV (35%) on average. Most of the references are for a rigid face, where ours relaxes. That of H₂ on Ru is on the way in from the gas, where ours is a later saddle. No precursor was checked. RPBE has no dispersion term, so can put a state that dispersion binds, as it does a large adsorbed molecule, far too high. The methods' agreement is therefore also counted without it."}, {"for": ["bare monoclinic HfO₂(-111)"], "about": "Plane-wave PAW DFT on slabs in the DFT code, with no zero-point terms. A learned potential proposed the structures, r²SCAN+rVV10 converged them, and any other method is a single point on those. This sort of step missed our check against measurements. Against 2 measured activation energies of water's and methanol's sticking on Si(001), with zero-point terms added, r²SCAN+rVV10 was off by 0.45 eV on average (123% of their mean size), and too low in each. On the same structures the error was 0.27 eV (74%) in HSE06-D3(BJ), 0.33 eV (92%) in rev-vdW-DF2, 0.15 eV (40%) in RPBE. An apparent activation energy of sticking is only a rough measure of the saddle's energy from the gas. No precursor was checked. RPBE has no dispersion term, so can put a state that dispersion binds, as it does a large adsorbed molecule, far too high. The methods' agreement is therefore also counted without it."}], "members": [{"member": "bare TiN(100)", "note": "Its own record lists a doubt. The program warned of one of its states in RPBE.", "rev-vdW-DF2": -0.58, "RPBE": 1.21}, {"member": "bare monoclinic HfO₂(-111)", "note": "Its own record lists a doubt. In RPBE another of its products lies lower.", "r²SCAN+rVV10": -1.69, "HSE06-D3(BJ)": -1.82, "rev-vdW-DF2": -1.24, "RPBE": 0.55, "ωB97M-V": -1.75}]}]}